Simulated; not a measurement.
{"formula": "Rb2KPuBr6", "space_group": "P2_1/c", "property": "magnetic ground state among collinear orders", "method": {"name": "r²SCAN+U (U = 1 eV on Pu)", "program": "dft", "known_error": "Our tests don't give its error for the magnetic order of a compound of Np or Pu, and it can choose the wrong order, or give one to a crystal that really has none."}, "notes": ["The moments are spins alone, and a site's is that within a sphere whose radius is about 0.4 of its atom's shortest bond.", "The values with spin–orbit coupling rest on a further run, with no atom moved and the spins started along c. All the others leave it out. A small change in an actinide's spin doesn't show that the coupling matters little.", "The moments on plutonium are the spins alone, without the orbital moment, which opposes the spin and is usually as large or larger. The real moments on plutonium, and their order, may be quite different, or they may vanish. With five 5f electrons plutonium's real moment is about 1 μB at most, and with six it is zero, so a larger spin here doesn't mean a larger real moment.", "This is the lowest state found from six collinear starts.", "With spin–orbit coupling a gap in r²SCAN+U is usually too narrow, so it needn't be nearer the real one than the gap without."], "caution": "Some of these results are doubtful; see the notes after them.", "values": {"magnetic_order": "ferromagnetic", "kind_of_order_is_decided_in_this_method": false, "net_moment_μB_per_formula_unit": 5.0, "magnetisation_T": 0.15, "site_moments_μB": {"Pu": 4.81}, "with_spin_orbit": {"sizes_of_spin_moments_μB": {"Pu": 4.64}, "net_spin_moment_μB_per_formula_unit": 4.85}, "without_it_on_the_same_k_points": {"sizes_of_spin_moments_μB": {"Pu": 4.81}, "net_spin_moment_μB_per_formula_unit": 5.0}}, "structure": {"cell": {"a": 7.948, "b": 8.567, "c": 13.849, "beta": 123.88}, "sites": [["Rb", "4e", 0.2171, 0.0804, 0.7478], ["K", "2a", 0, 0, 0], ["Pu", "2d", 0.5, 0, 0.5], ["Br", "4e", 0.1493, 0.1812, 0.4456], ["Br", "4e", 0.2662, 0.7154, 0.4373], ["Br", "4e", 0.3812, 0.0413, 0.264]], "relaxed_in": "r²SCAN+U (U = 1 eV on Pu)", "starting_structure": "a calculated one from the Alexandria database"}, "ground_state": {"method": "r²SCAN+U", "program": "dft", "energy_above_hull_meV_per_atom": 11}, "notes_on_the_results": {"notes": ["The magnetic order is undecided, since the lowest states are too close to rank with confidence. One of them has opposed spins and no net moment, and the values are for another. The spins lie 7.9 Å or more apart and hardly couple, so they would be paramagnetic at all but the lowest temperatures.", "The electrons with a U may settle in several states, and this is the lowest that a search found in this cell."]}}